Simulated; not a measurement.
{"formula": "ScRuGa", "space_group": "P-62m", "property": "optical response and colour of a metal", "method": {"name": "r²SCAN", "program": "dft", "known_error": "In our tests on 21 metals, its reflectance near 633 nm missed the measured one by 4 percentage points in the median, but by 19 to 28 in copper, TiN and AuAl₂, and in an earlier test by 38 in VN."}, "notes": ["The spectrum is that of independent particles, without local fields or spin–orbit coupling. The free electrons' damping isn't calculated, but taken as 0.1 eV. The transitions between bands are smeared by 0.1 eV, and their lifetimes, which would smooth peaks and dips, are left out.", "A reflectance is a flat surface's at normal incidence, and the colour is that of its mirror reflection in daylight. They and ε are means over polarisations. The film is free-standing and has that mean ε, and the sunlight is AM1.5G. The sphere is far smaller than the wavelength, and a value for a range is a mean over photon energy. The dip is the lowest clear local minimum from 390 to 750 nm, and its place is only rough.", "The lowest plasmon is taken as the first energy at which ε₁ rises through zero with an ε₂ under 2, or under 5 if that zero is sharp. The strongest peak of energy loss can lie far higher. Over 8 eV ε₁ often grazes zero, so the plasmon can be many eV wide, and another zero could have counted. Its energy hasn't been tested against measurement."], "values": {"unscreened_plasma_energy_of_free_electrons_eV": 3.06, "polarisation_of_plasmon_and_onset": "none, as they are those of the mean ε", "lowest_plasmon_eV": 16.52, "interband_onset_eV": null, "reflectance_percent": {"450 nm": 47, "550 nm": 51, "633 nm": 58, "650 nm": 58}, "permittivity_at_633_nm": {"ε1": -2.6, "ε2": 24}, "dip_in_reflectance": {"wavelength_nm": 500, "reflectance_percent": 47}, "interband_ε2": {"0.5 eV": 65, "0.75 eV": 59, "1 eV": 48, "1.25 eV": 29, "1.5 eV": 24, "2 eV": 23, "3 eV": 17, "5 eV": 11}, "plasmonic_quality_−ε1/ε2_at_633_nm": 0.11, "colour_CIELAB": {"L*": 78, "a*": 5, "b*": 5, "C*": 7}, "sunlight_absorbed_by_an_opaque_piece_percent": 42, "daylight_through_a_10_nm_film_percent": 26, "width_of_hyperbolic_range_eV": 0.0, "absorption_of_a_small_sphere_in_water_um2_per_um3": {"400 to 700 nm": 14, "700 to 1350 nm": 5.1}, "mean_interband_ε2_from_800_to_2500_nm": 44}, "structure": {"cell": {"a": 7.213, "c": 3.285}, "sites": [["Sc", "3f", 0.3862, 0, 0], ["Ru", "1a", 0, 0, 0], ["Ru", "2d", "1/3", "2/3", 0.5], ["Ga", "3g", 0.7207, 0, 0.5]], "relaxed_in": "r²SCAN", "starting_structure": "a calculated one from the Open Quantum Materials Database"}, "ground_state": {"method": "r²SCAN", "program": "dft", "energy_above_hull_meV_per_atom": 64, "magnetic_order": "none"}, "notes_on_the_results": {"notes": ["The free electrons' plasma energy is 3.06 eV (3.0 across c and 3.2 along c). The mean ε₁ first rises through zero at 1.56 eV, but with an ε₂ of 24 that is too damped to count as a plasmon. The lowest zero that is sharp, or has little loss, is the plasmon at 16.52 eV.", "The mean ε₂ of the transitions between bands is already over 1 at 0.3 eV, the lowest energy that is looked at, so no onset is given. A clear window, in which it stays under 1 just above the plasmon, is looked for only where the plasmon lies under 5 eV.", "At 633 nm, depending on the polarisation, it reflects 60% across c and 54% along c, a contrast of 6 points.", "The absorption of a small sphere of it in water has no strong, clear peak between 0.5 and 5 eV, but rises to 49 μm² per μm³ by 5 eV. The sphere's plasmon needs ε₁ near −3.5 and a small ε₂.", "From 3.00 eV to 3.62 eV, ε₁ is negative for one polarisation and positive for another, and that is the widest of several such stretches. But to count as hyperbolic it has to be larger in size than ε₂ in both, and no such range is 0.05 eV wide. Within that stretch it comes nearest at 3.45 eV, where ε is −1.4 + 13i across c and 1.3 + 12i along c.", "The remaining notes are on the crystal's structure and ground state.", "The crystal lies 64 meV per atom above another structure of this formula, one built by analogy with a form of ScRuSi, in space group P-62m too but with its atoms arranged differently."]}, "run_times": {"this_property": ["r²SCAN single point with independent-particle optics (9 atoms, 468 k-points, 136 bands, k·p interpolation between the k-points): 77 s on 4 vCPUs (AMD EPYC)."]}}